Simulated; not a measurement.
{"step": "Si2Cl6* → SiCl2SiCl3* + Cl*", "covered_by": "Si*, 3 in the cell, or 2.6 a nm²", "face": "NiSi(111)", "about": "Part of a network of reactions for the thermal atomic layer deposition of NiSi on itself. The slab was cut from the crystal at rev-vdW-DF2's lattice (a = 5.156, b = 3.364, c = 5.600 Å), and is 8.2 Å thick, with its lowest 57% of atoms held and Ni and Si outermost. In rev-vdW-DF2 it had the lowest surface energy, by only 1 to 3%, of 39 endings of 9 low-index faces that aren't polar, each in its smallest cell, at chemical potentials midway between those of the film's equilibria with its two neighbouring solids. In rev-vdW-DF2's tests of this slab with Cl, CO and an adatom, a finer k-mesh than the energies' moved an energy of adsorption by up to 0.01 eV (0.8%), a wider cell (where the site was the same) by 0.009 eV (0.7%), and more held layers by 0.03 eV (2.3%), where the percentages are of those energies' mean size.", "method": "Plane-wave PAW DFT in our DFT code. rev-vdW-DF2 made the structures and vibrations, from starts that learned potentials proposed, and r²SCAN+rVV10, optB88-vdW and RPBE are single points on those structures. optB88-vdW is close kin to rev-vdW-DF2, so their agreement shows little. RPBE has no dispersion, so it binds large fragments too weakly, to the slab and to each other. A star marks what is adsorbed. Energies are electronic, with no zero-point energy unless they say so. PET-MAD ran with D3 dispersion. The slab is Ni42Si48, with its lowest 51 atoms held, in a cell of 1.16 nm² by 27.5 Å, with a dipole correction. Its k-mesh is 2×2 shifted for structures and 3×3 shifted for energies, which are extrapolated from a Gaussian smearing of 0.2 eV. Each energy had a search for lower electronic states. rev-vdW-DF2's also tested for a magnet, and the other methods have spin only where it found one. In a bond or a structure the slab's atoms are marked (s) and the layer's (l), and z is from the slab's highest atom under the layer alone. Atoms count as bonded within 1.22 times the sum of their covalent radii plus 0.1 Å, and hollows of different stacking aren't told apart. Wavenumbers are with the slab held still, so by the reduced mass the stretch of a bond to one of its atoms is too low, by up to about half where that atom is much the lighter. The layer is held still too, so the stretch of a heavy atom's bond to one of its light atoms can be several times too low. The layer serves as the surface. Its atoms stay near their places in the lowest arrangement found in which all touch the slab, and none of the slab's moves by over about 1.8 Å. Each energy is taken against that layer alone. Whatever the equation names is added to the whole layer. Whether such a layer would form, or last at a process's temperature, isn't tested here. Each reactant and product is at its lowest found, in a cell of its own with the whole layer. But Si2Cl6* was sought by landing the free molecule, so a lower form may lie behind a barrier. A path may pass through such a form, and the values still count from the given one.", "the_layer_alone_in_rev-vdW-DF2": {"copies_by_their_bonds": {"Si to 2 Ni and 3 Si": 3}}, "search": "The learned potential PET-MAD began 18 scans and 40 guesses with the bonds half made, and refined the lowest. DFT tried 1 of its lowest paths, and a lower one may exist. Moves between sites are taken to be faster than the step.", "known_errors": ["Against 15 barriers of small molecules on Ru, Rh, Ir and NiAl, derived from measurements (three are those of functionals that match molecular beams, one of them RPBE), the mean absolute error was 0.41 eV (46% of the mean size) in rev-vdW-DF2, 0.50 (55%) in r²SCAN+rVV10, 0.35 (39%) in optB88-vdW and 0.16 (18%) in RPBE. On average rev-vdW-DF2 put the 7 from the gas 0.56 eV (77%) too low, the 5 splittings on the surface 0.29 eV (31%) too low and the 3 recombinations 0.28 eV (22%) too high. In rev-vdW-DF2, 29 differences between them of over 0.2 eV (0.87 on average) were 58% off, and 86% had the right sign. So rev-vdW-DF2 missed our pass mark (0.2 eV and 25%, with differences under 50% off and 85% right in sign). RPBE met it. Trends between faces are barely tested. No measured case had a halogen, a precursor or a large ligand, or was on Mo or a silicide.", "That check is of clean faces. Among spectators only two values were checked, water's binding among O on Ru and CO's barrier to burning among O on Rh (with 0.44 of a layer, against the measured 0.5), and the mean absolute error was 0.18 eV (20% of the mean size) in rev-vdW-DF2, 0.33 (37%) in r²SCAN+rVV10, 0.18 (21%) in optB88-vdW and 0.27 (30%) in RPBE. These are too few for a pass.", "A lower arrangement may exist. A fragment that is no step's reactant has seldom had such a start.", "Of 161 random states and tops on covered faces, a search twice as long from another seed found one lower by over 0.1 eV for 29 (18%), by 1.12 eV at most, and only a higher one for 25. It found one for 1 of the 2 that had none.", "In 14 random cases with no spin in the narrower cells, VASP's r²SCAN+rVV10 gave the saddles' heights over their two ends within 0.008 eV of this program's on average (1.0% of their mean size), and 0.04 eV at worst."], "outcome": "The top is a saddle that was converged on DFT's forces, with a negative curvature along its mode. DFT relaxations from its two sides gave the structures before and after it. Those could stop at 0.05 eV/Å, so either may be a shelf and no true minimum.", "top_above_the_reactants_eV": {"covered": {"rev-vdW-DF2": 0.4, "r²SCAN+rVV10": 0.52, "optB88-vdW": 0.41, "RPBE": 0.78, "range": "0.38 eV, 72% of their mean size (0.12 eV without RPBE)"}, "clean": {"rev-vdW-DF2": 0.41, "r²SCAN+rVV10": 0.53, "optB88-vdW": 0.45, "RPBE": 0.88}}, "top_above_the_free_molecule_eV": {"covered": {"rev-vdW-DF2": -0.13, "r²SCAN+rVV10": -0.03, "optB88-vdW": -0.29, "RPBE": 1.16, "range": "1.45 eV, 360% of their mean size (0.26 eV without RPBE)", "signs": "differ, but only by RPBE's"}, "clean": {"rev-vdW-DF2": -0.13, "r²SCAN+rVV10": -0.05, "optB88-vdW": -0.26, "RPBE": 1.27}}, "top_above_the_products_eV": {"covered": {"rev-vdW-DF2": 1.33, "r²SCAN+rVV10": 1.56, "optB88-vdW": 1.33, "RPBE": 1.58, "range": "0.25 eV, 17% of their mean size (0.23 eV without RPBE)"}, "clean": {"rev-vdW-DF2": 2.01, "r²SCAN+rVV10": 2.28, "optB88-vdW": 2.03, "RPBE": 2.16}}, "reaction_energy_eV": {"covered": {"rev-vdW-DF2": -0.93, "r²SCAN+rVV10": -1.03, "optB88-vdW": -0.92, "RPBE": -0.79, "range": "0.24 eV, 26% of their mean size (0.11 eV without RPBE)", "signs": "agree"}, "clean": {"rev-vdW-DF2": -1.6, "r²SCAN+rVV10": -1.75, "optB88-vdW": -1.59, "RPBE": -1.28}}, "rise_of_the_top_from_the_clean_face_eV": {"rev-vdW-DF2": -0.01, "r²SCAN+rVV10": 0.02, "optB88-vdW": -0.03, "RPBE": -0.11, "range": "0.13 eV, of values near zero (0.05 eV without RPBE)", "signs": "too near zero to tell"}, "rates": {"about": "By transition-state theory, at kT/h over the highest in free energy of the top and the two sides, with no tunnelling, diffusion or count of equivalent paths. Where two fragments meet, a constant is per site, and is to be multiplied by both coverages. The adsorbate's atoms vibrate harmonically on a rigid slab, with imaginary modes and those under 50 cm⁻¹ raised to that, which understates the entropy of what is loosely bound. They leave out the layer's own vibrations and the entropy of its arrangements.", "°C": [200, 300, 400], "forward": {"rev-vdW-DF2_zero_point_change_to_the_top_eV": -0.03, "rev-vdW-DF2_prefactor_over_the_top_at_300_°C_per_s": "1.0e+12", "log10_rate_constant_per_s": {"rev-vdW-DF2": [8.0, 8.7, 9.2], "r²SCAN+rVV10": [6.7, 7.7, 8.3], "optB88-vdW": [7.9, 8.6, 9.1], "RPBE": [3.9, 5.4, 6.4], "range": [4.1, 3.3, 2.8], "range_without_RPBE": [1.3, 1.0, 0.9]}}, "backward": {"rev-vdW-DF2_zero_point_change_to_the_top_eV": -0.01, "rev-vdW-DF2_prefactor_over_the_top_at_300_°C_per_s": "9.5e+11", "log10_rate_constant_per_s": {"rev-vdW-DF2": [-2.1, 0.4, 2.1], "r²SCAN+rVV10": [-4.5, -1.6, 0.4], "optB88-vdW": [-2.1, 0.4, 2.1], "RPBE": [-4.7, -1.8, 0.3], "range": [2.6, 2.2, 1.8], "range_without_RPBE": [2.4, 2.0, 1.7]}}, "from_the_gas": {"about": "Of an ideal gas that is trapped at every collision, and then either leaves or takes this step, on 15 sites a nm².", "collisions_per_site_and_s_at_10_Pa": [4900.0, 4500.0, 4100.0], "log10_chance_per_collision": {"rev-vdW-DF2": [-3.9, -4.0, -4.0], "r²SCAN+rVV10": [-5.0, -4.9, -4.8], "optB88-vdW": [-2.3, -2.6, -2.8], "RPBE": [-17.7, -15.3, -13.7], "range": [15.4, 12.7, 10.9], "range_without_RPBE": [2.7, 2.3, 2.0]}}}, "in_rev-vdW-DF2": {"apart": {"Si2Cl6*": "no bond to the slab", "Cl*": "Cl to 1 Si", "SiCl2SiCl3*": "Si to 1 Si"}, "along_the_path": {"before": {"eV_against_the_top_on_the_structures_mesh": -0.39, "parting_Si2–Cl3_Å": 2.06, "bonded": "no bond to the slab"}, "top": {"eV_against_the_top_on_the_structures_mesh": 0.0, "parting_Si2–Cl3_Å": 2.19, "bonded": "Si to 1 Si"}, "after": {"eV_against_the_top_on_the_structures_mesh": -0.85, "parting_Si2–Cl3_Å": 3.49, "bonded": "Si to 1 Si; Cl to 1 Si"}}, "at_the_top": {"bonds_to_the_slab_Å": {"Si2–Si(l)": [2.58]}, "own_bonds_Å": {"Cl1–Si2": 2.16, "Si2–Cl3": 2.19, "Si2–Cl4": 2.11, "Si2–Si5": 2.37, "Si5–Cl6": 2.07, "Si5–Cl7": 2.07, "Si5–Cl8": 2.04}, "bader_charge_e": -0.38, "bader_charges_e": {"Cl1": -0.69, "Si2": 1.85, "Cl3": -0.7, "Cl4": -0.71, "Si5": 2.04, "Cl6": -0.73, "Cl7": -0.73, "Cl8": -0.71}, "work_function_eV": {"the_layer_alone": 4.85, "with_it": 5.63}, "wavenumbers_cm-1": "45i 13 20 25 35 55 71 82 87 106 123 129 170 176 180 219 227 276 369 429 448 526 531 573", "structure_Å": "Cl1 0.00 0.00 2.85; Si2 2.11 0.31 3.17; Cl3 3.66 1.71 2.52; Cl4 1.83 1.36 4.98; Si5 3.09 -1.71 3.95; Cl6 2.12 -3.33 3.09; Cl7 5.08 -1.78 3.40; Cl8 2.99 -1.95 5.98; Si(l) 2.22 -0.50 0.71"}}, "notes": ["Si2Cl6* is taken as it lands from the gas, with no full bond from its Si to the slab. A form with one may be much lower, and may be the one in which it lands on another face.", "The two faces' tops are bound in unlike ways, so their difference includes a change of path.", "In RPBE the reactant lies above the free molecule at this structure, so barriers and rates from that state mean little there."], "run_times": ["a search for a fragment's layers with the learned potential PET-MAD (111 atoms): 1,681 s on 16 vCPUs (AMD EPYC).", "anneals by molecular dynamics, and relaxations with a learned potential, and not DFT (93 atoms): 109 s on one shared H100.", "relaxations with a learned potential, and not DFT (93 atoms): 1 s on one shared H100.", "rev-vdW-DF2 relaxation of a slab in our DFT code, 2 runs (93 atoms): 56 to 58 s each on 16 vCPUs (AMD EPYC).", "rev-vdW-DF2 single point on a slab in our DFT code, with a search for lower electronic states, 4 runs (93 to 101 atoms): 30 to 988 s each on 16 vCPUs (AMD EPYC, Intel Xeon).", "a search for a fragment's poses with the learned potential PET-MAD (101 atoms): 1,046 s on 16 vCPUs (Intel Xeon).", "a search for a step's saddles with the learned potential PET-MAD (101 atoms): 2,137 s on 16 vCPUs (AMD EPYC).", "rev-vdW-DF2 search for a saddle and its ends in our DFT code, with the learned potential PET-MAD choosing the steps (101 atoms): 688 s on 16 vCPUs (AMD EPYC).", "r²SCAN+rVV10 single point on a slab in our DFT code, with a search for lower electronic states, 2 runs (93 to 101 atoms): 222 to 434 s each on 16 vCPUs (Intel Xeon).", "optB88-vdW single point on a slab in our DFT code, with a search for lower electronic states, 2 runs (93 to 101 atoms): 59 to 147 s each on 16 vCPUs (AMD EPYC, Intel Xeon).", "RPBE single point on a slab in our DFT code, with a search for lower electronic states, 2 runs (93 to 101 atoms): 43 to 44 s each on 16 vCPUs (AMD EPYC).", "rev-vdW-DF2 force constants of an adsorbate by finite differences in our DFT code, 2 runs (101 atoms): 1,170 to 1,342 s each on 16 vCPUs (Intel Xeon)."]}